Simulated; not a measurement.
{"formula": "TmH3", "space_group": "P-3c1", "property": "Seebeck coefficient against doping and temperature", "of": {"carriers": "electrons"}, "method": {"name": "Boltzmann equation at a constant relaxation time, on r²SCAN's bands with spin–orbit coupling", "program": "VASP 6.6.1 and BoltzTraP2 26.3.1", "known_error": "In our tests on six undoped semimetals at 300 K, it had the wrong sign in four, and missed the measured coefficients by 9 to 177 μV/K. In later tests with our DFT code on ScAs and WSi₂, whose bands overlap by over 1 eV, it had the right signs, and missed their small coefficients by up to 7 μV/K. In our tests on 18 doped crystals with gaps under 1 eV in r²SCAN, it missed 76 measured coefficients by 24 μV/K in the median, and nine in ten by under 100."}, "notes": ["The bands are VASP's, with its own PAW files, since our DFT code can't give spin–orbit coupling with the PAW files that we made to hold 4f in the core. So their gap without the coupling can differ from the ground state's.", "BoltzTraP2 interpolated the bands from 161 k-points that symmetry leaves distinct, and misses further points near the edges by about 1 meV.", "The undoped values hang on the gap, and the coefficient above all on the assumption that electrons and holes have the same relaxation time.", "Each mass is that of one parabolic band with as many electrons and the same conductivity or Seebeck coefficient. Those are of the electrons alone, and count the undoped crystal's own among them.", "The values without an axis are for grains of all orientations side by side.", "While one sign of carrier conducts, the coefficient depends on how the relaxation time changes with energy, and not on its length. The second set of values has scattering in proportion to the density of states, which in doped crystals missed measurements by more, nearly always falling short, and sometimes had the wrong sign.", "Doping only moves the Fermi level in the static crystal's bands, which is crude at 10²¹ per cm³. Phonon drag and polarons are left out, and whether the crystal can be so doped or so heated isn't calculated.", "The remaining notes are on the crystal's structure and ground state.", "Tm is calculated as trivalent, with its 4f electrons held in the core, so their moment and levels are left out. Its PAW file is pslibrary's, regenerated with an added f projector that was set by agreement with VASP.", "Tm's empty 4f level may really lie below the conduction band, and narrow the gap."], "caution": "Some of these results are doubtful; see the notes after them.", "values": {"net_doping_per_cm3": [1e+18, 1e+19, 1e+20, 1e+21], "seebeck_coefficient_microvolt_per_K": {"300 K": [3, -13, -49, null], "600 K": [6, -5, -72, null], "900 K": [8, -1, -72, null]}, "seebeck_coefficient_with_scattering_by_density_of_states_microvolt_per_K": {"300 K": [21, 3, -41, null], "600 K": [28, 18, -48, null], "900 K": [28, 22, -36, null]}, "seebeck_coefficient_by_axis_microvolt_per_K": {"a": {"300 K": [-1, -17, -50, null], "600 K": [0, -11, -74, null], "900 K": [2, -8, -76, null]}, "c": {"300 K": [11, -5, -47, null], "600 K": [18, 7, -67, null], "900 K": [21, 11, -64, null]}}, "conductivity_over_relaxation_time_1e18_per_ohm_m_s": {"300 K": [3.7, 3.7, 6.7, null], "600 K": [5.4, 5.4, 7.5, null], "900 K": [7.3, 7.3, 8.9, null]}, "conductivity_over_relaxation_time_by_axis_1e18_per_ohm_m_s": {"a": {"300 K": [3.7, 3.8, 7.0, null], "600 K": [5.4, 5.4, 7.8, null], "900 K": [7.3, 7.3, 9.1, null]}, "c": {"300 K": [3.6, 3.6, 6.1, null], "600 K": [5.3, 5.3, 7.0, null], "900 K": [7.2, 7.2, 8.3, null]}}, "undoped_seebeck_coefficient_microvolt_per_K": {"300 K": 4, "600 K": 7, "900 K": 9}, "undoped_seebeck_coefficient_with_scattering_by_density_of_states_microvolt_per_K": {"300 K": 23, "600 K": 29, "900 K": 29}, "undoped_seebeck_coefficient_by_axis_microvolt_per_K": {"a": {"300 K": 0, "600 K": 1, "900 K": 3}, "c": {"300 K": 12, "600 K": 19, "900 K": 22}}, "undoped_conductivity_over_relaxation_time_1e18_per_ohm_m_s": {"300 K": 3.7, "600 K": 5.4, "900 K": 7.3}, "undoped_conductivity_over_relaxation_time_by_axis_1e18_per_ohm_m_s": {"a": {"300 K": 3.7, "600 K": 5.4, "900 K": 7.3}, "c": {"300 K": 3.6, "600 K": 5.4, "900 K": 7.2}}, "undoped_carriers_of_each_sign_per_cm3": {"300 K": 1.6e+19, "600 K": 3.1e+19, "900 K": 4.8e+19}, "fermi_level_above_the_conduction_band_bottom_eV": {"300 K": [0.0, 0.01, 0.11, null], "600 K": [-0.01, 0.0, 0.1, null], "900 K": [-0.01, 0.0, 0.1, null]}, "conductivity_mass_in_electron_masses": {"300 K": [0.26, 0.27, 0.43, null], "600 K": [0.36, 0.36, 0.43, null], "900 K": [0.4, 0.41, 0.44, null]}, "seebeck_mass_in_electron_masses": {"300 K": [0.46, 0.44, 0.38, null], "600 K": [0.41, 0.41, 0.41, null], "900 K": [0.42, 0.42, 0.42, null]}, "highest_power_factor_over_relaxation_time_1e10_W_per_m_K2_s": {"300 K": 1.9, "600 K": 6.0, "900 K": 11}, "doping_at_that_power_factor_per_cm3": {"300 K": 2e+20, "600 K": 2e+20, "900 K": 3e+20}, "seebeck_coefficient_at_that_power_factor_microvolt_per_K": {"300 K": -44, "600 K": -65, "900 K": -75}, "gap_of_these_bands_eV": 0.0}, "structure": {"cell": {"a": 6.173, "c": 6.453}, "sites": [["Tm", "6f", 0.3376, 0, 0.25], ["H", "2a", 0, 0, 0.25], ["H", "4d", "1/3", "2/3", 0.1878], ["H", "12g", 0.0326, 0.3532, 0.9097]], "relaxed_in": "r²SCAN", "starting_structure": "a calculated one from the Materials Project"}, "ground_state": {"method": "r²SCAN", "program": "our DFT code", "energy_above_hull_meV_per_atom": 0, "magnetic_order_without_4f_moments": "none"}, "notes_on_the_results": {"notes": ["The undoped crystal's own electrons and holes change the coefficient by 10 μV/K or more up to 10¹⁹ per cm³ at 300 K, up to 10²⁰ at 600 K and up to 10²⁰ at 900 K, and the second set's often at heavier doping and lower temperature too. Those values, of which some even have their sign reversed, hang on the gap, and on giving electrons and holes the same relaxation time. r²SCAN can close a real gap. In our DFT code and without spin–orbit coupling, HSE06 gives these bands a gap of 0.12 eV.", "The bands have next to no gap or overlap, against a gap or overlap of under 0.05 eV without spin–orbit coupling. A narrow gap or an overlap can change much with the method, and these results with it. The 4f electrons of Tm are held in the core. That leaves out their moments, which would scatter the carriers, and their levels, which may lie in the gap and trap them.", "Within 0.3 eV of their bottom, the conduction bands have minima at a point near k = (0, 0.04, 0.08) (one valley). Here k is in the reciprocal axes of the conventional cell. Valleys with a barrier of under 15 meV between them count as one.", "If the real crystal has a gap, even HSE06 may leave it too narrow or closed, since the structure was relaxed without one, which can move the bonds that set it.", "A null Seebeck coefficient at one doping is where the Fermi level would lie over 0.5 eV beyond the gap, which wasn't calculated.", "The highest power factor is sought among the dopings of 10¹⁷ to 10²¹ per cm³ that give the coefficient the carriers' own sign, and leave the Fermi level within 0.5 eV of the gap. At 300, 600 and 900 K its coefficient is under 100 μV/K in size, so the carriers' own conduction of heat would leave a poor thermoelectric.", "The remaining notes are on the crystal's structure and ground state.", "The ground state's bands, in r²SCAN, touch or overlap only slightly, and that functional can close a real gap."]}, "run_times": {"this_property": ["VASP, r²SCAN single point, 2 runs (24 atoms): 78 s (3×3×3 k-mesh, light settings) and 3.4 min (5×5×5 k-mesh) on 4 vCPUs (AMD EPYC).", "VASP, r²SCAN single point with band energies (24 atoms, 5×5×5 k-mesh, bands at 397 k-points): 13 min on 16 vCPUs (AMD EPYC).", "VASP, r²SCAN+SOC single point with band energies, 4 runs (24 atoms, 5×5×5 k-mesh): from 15 min (bands at 45 k-points) to 24 min (bands at 51 k-points) on 16 vCPUs (AMD EPYC), summing to 81 min.", "BoltzTraP2, band interpolation and Boltzmann transport (24 atoms, 4 bands, 161 irreducible k-points): 8 s on 4 vCPUs (AMD EPYC).", "BoltzTraP2, band interpolation and search for valleys (24 atoms, 4 bands, 161 irreducible k-points): 6 s on 4 vCPUs (AMD EPYC).", "Together these used 25 vCPU-hours."]}}